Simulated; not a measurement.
{"formula": "La2Mo2O9", "space_group": "P1", "property": "piezoelectric response", "method": {"name": "r²SCAN, from the Berry phases and stresses of strained cells, the Born charges and the vibrations at Γ, at 0 K", "program": "dft", "known_error": "In our tests of r²SCAN on three crystals like wurtzite, d₃₃ was 2 to 20% from the measured one, and a soft crystal's coefficients, or those whose electrons' and atoms' parts largely cancel, can be much further off."}, "notes": ["The coefficients are the independent ones of one domain, in Voigt's notation, with x along a and y in the plane of a and b. e is for a held strain, and d for a free crystal. Both change sign in the inverted crystal.", "The remaining notes are on the crystal's structure and ground state.", "In a wide-gap oxide of Ti, V, Nb, Ta, Mo or W, the gap in r²SCAN is typically 0 to 15% below the measured edge of absorption, by our tests."], "caution": "The crystal's structure or ground state is in some doubt; see the notes after the results.", "structure": {"cell": {"a": 7.049, "b": 7.21, "c": 7.323, "alpha": 93.56, "beta": 90.48, "gamma": 88.6}, "sites": [["La", "1a", 0, 0, 0], ["La", "1a", 0.2243, 0.4189, 0.3032], ["La", "1a", 0.5139, 0.2349, 0.8321], ["La", "1a", 0.744, 0.7601, 0.5812], ["Mo", "1a", 0.0463, 0.4173, 0.7728], ["Mo", "1a", 0.1914, 0.9126, 0.4744], ["Mo", "1a", 0.5294, 0.7876, 0.0215], ["Mo", "1a", 0.7017, 0.2966, 0.3609], ["O", "1a", 0.0478, 0.0057, 0.6553], ["O", "1a", 0.1965, 0.3296, 0.9676], ["O", "1a", 0.212, 0.0704, 0.3015], ["O", "1a", 0.2578, 0.3506, 0.6272], ["O", "1a", 0.3657, 0.681, 0.1657], ["O", "1a", 0.3533, 0.9614, 0.9479], ["O", "1a", 0.4094, 0.8444, 0.5642], ["O", "1a", 0.5364, 0.256, 0.1753], ["O", "1a", 0.5798, 0.5974, 0.8576], ["O", "1a", 0.5673, 0.4993, 0.4459], ["O", "1a", 0.6667, 0.1195, 0.5116], ["O", "1a", 0.7178, 0.8383, 0.1839], ["O", "1a", 0.7033, 0.9432, 0.8522], ["O", "1a", 0.8563, 0.2843, 0.8597], ["O", "1a", 0.9132, 0.2711, 0.2247], ["O", "1a", 0.9069, 0.4335, 0.5476], ["O", "1a", 1.02, 0.6583, 0.8346], ["O", "1a", 1.0519, 0.7246, 0.3853]], "relaxed_in": "r²SCAN", "starting_structure": "a calculated one from the Materials Project"}, "values": {"largest_longitudinal_e_C_per_m2": 1.25, "largest_longitudinal_d_pC_per_N": 11.5, "largest_shear_d_pC_per_N": 19.5, "size_of_hydrostatic_d_pC_per_N": 7.3, "largest_longitudinal_g_mV_m_per_N": 53.5, "largest_thickness_coupling_k2_percent": 4.1, "largest_shear_thickness_coupling_k2_percent": 6.4, "largest_clamped_film_e31f_C_per_m2": 1.06, "largest_harvesting_figure_GPa": 5.6, "e_C_per_m2": {"e11": -0.88, "e12": -0.48, "e13": -0.29, "e14": -0.08, "e15": -0.49, "e16": -0.11, "e21": 0.5, "e22": -0.34, "e23": 0.16, "e24": 0.37, "e25": -0.06, "e26": -0.39, "e31": -0.38, "e32": 0.37, "e33": 0.6, "e34": 0.06, "e35": -0.29, "e36": 0.21}, "d_pC_per_N": {"d11": -4.2, "d12": -2.4, "d13": 0.5, "d14": -3.4, "d15": -14.1, "d16": -7.0, "d21": 4.8, "d22": -5.1, "d23": -0.5, "d24": 14.1, "d25": -5.4, "d26": -10.8, "d31": -4.8, "d32": 2.6, "d33": 6.2, "d34": -0.6, "d35": -5.3, "d36": 4.0}}, "ground_state": {"method": "r²SCAN", "program": "dft", "energy_above_hull_meV_per_atom": 18, "magnetic_order": "none"}, "notes_on_the_results": {"notes": ["Elastic constants, with the atoms free and no field: C₁₁ = 180, C₁₂ = 61.7, C₁₃ = 63.3, C₂₂ = 131, C₂₃ = 48.8, C₃₃ = 124, C₄₄ = 28.5, C₅₅ = 36.7 and C₆₆ = 34.7 GPa, among others.", "The longitudinal e is largest in size along (x, y, z) = (0.91, −0.13, 0.40), at −1.25 C/m². Of that, −0.10 comes from the electrons with the atoms held, and −1.15 from the atoms' shifts.", "A plate's most nearly longitudinal thickness vibration has a coupling k² of up to 4.1%, with the plate's normal along (x, y, z) = (0.86, −0.09, 0.50). Along it, the static permittivity with the cell held is 22.9, and the stiffness against stretching is 170 GPa. A shear thickness vibration's k² is up to 6.4%, with the normal along (x, y, z) = (−0.08, 0.97, 0.21). Its motion is along (x, y, z) = (−0.65, −0.20, 0.73), with an e of 0.59 C/m² in size and a stiffness at zero field of 33.3 GPa. The static permittivity along that normal is 17.0.", "In a film that its substrate holds in the plane, the transverse coefficient e₃₁,f, which is the charge on its faces for a stretch in the plane, is up to 1.06 C/m² in size, with the film's normal along (x, y, z) = (−0.17, −0.87, 0.46). With that normal, e₃₁,f is −1.06 C/m² for a stretch along (x, y, z) = (0.92, −0.30, −0.23), against −0.21 for one across that. Of the −1.06, +0.10 comes from the electrons with the atoms held, and −1.16 from the atoms' shifts. The harvesting figure e₃₁,f²/ε is up to 5.6 GPa, with the normal along (x, y, z) = (0.19, 0.94, −0.30), where e₃₁,f is 1.04 C/m² in size and the film's relative permittivity is 21.8.", "In size, the largest longitudinal d is 11.5 pC/N, along (x, y, z) = (−0.19, −0.85, 0.50). The largest voltage coefficient g of a plate with electrodes on its faces, which is d over the free crystal's permittivity, both along its normal, is 53.5 mV m/N, along (x, y, z) = (−0.23, −0.91, 0.33). The largest shear coefficient of any cut is 19.5 pC/N in size, with the field along (x, y, z) = (0.48, −0.68, 0.56), and the shear in a plane that contains the field. The hydrostatic coefficient, which is the polarisation that an equal pressure on all sides gives, is 7.3 pC/N in size.", "The remaining notes are on the crystal's structure and ground state.", "The crystal's relaxation moved far from the starting structure.", "Another structure of this formula, one built by analogy in space group P-1, lies 18 meV per atom below the crystal."]}, "run_times": {"this_property": ["r²SCAN DFPT Γ-point phonons, permittivity and Born charges with their ground state (26 atoms, 36 k-points, further k-points of its own for the field's response): 2.7 min on 16 vCPUs (Intel Xeon).", "r²SCAN single point with Berry-phase polarisation, 13 runs (26 atoms, 4×4×4 k-mesh): 17 to 33 s each on 16 vCPUs, summing to 5.8 min.", "Together these used 2.3 vCPU-hours."]}}